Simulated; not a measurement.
{"formula": "LiBaF3", "space_group": "Pm-3m", "property": "the electronic permittivity and Born charges in a chosen functional, on the same structure", "method": {"name": "the electrons' response, starting from the crystal as relaxed in r²SCAN", "program": "our DFT code", "settings": {"functional": "r2scan"}, "run_in": "r²SCAN", "as_run": ["Our DFT code calculated the response to a field by perturbation theory in r²SCAN, on the structure from r²SCAN."], "by_quantity": ["birefringence: r²SCAN, on the structure from r²SCAN, of the electrons alone, at long wavelengths; in size", "electronic permittivity: r²SCAN, on the structure from r²SCAN", "refractive index: r²SCAN, on the structure from r²SCAN, of the electrons alone, at long wavelengths"], "in_general": "Perturbation theory in the chosen functional, with no U, gives the electrons' response to a uniform field, with local fields and exchange and correlation. The structure and magnetic order stay the ground state's, so a difference between functionals is the electrons' alone. Against about 20 crystals' measurements, the mean permittivity in PBEsol was typically 10% high, in r²SCAN 4% high and in HSE06 2% off, more at narrow gaps. Our DFT code, or in a repeat VASP, gives the permittivity and the Born charges, and our own scripts impose the crystal's symmetry and the charges' sum rule, and take square roots for the indices."}, "notes": ["Our DFT code calculated the response to a field by perturbation theory in r²SCAN, on the structure from r²SCAN."], "values": {"electronic_permittivity_in_r²SCAN": 2.5, "refractive_index_in_r²SCAN": 1.582, "birefringence_in_r²SCAN": 0}, "structure": {"cell": {"a": 3.982}, "sites": [["Li", "1a", 0, 0, 0], ["Ba", "1b", 0.5, 0.5, 0.5], ["F", "3d", 0.5, 0, 0]], "relaxed_in": "r²SCAN", "starting_structure": "a calculated one from the Materials Project"}, "notes_on_the_results": {"notes": ["Electronic permittivity ε∞, with the ions held: 2.50. Well below the gap and above the vibrations, the mean gives a refractive index of 1.582.", "Born charges in e, as means over directions: Li +1.05, Ba +2.73, F −1.26 (principal values −1.37, −1.37 and −1.03)."]}, "run_times": {"this_calculation": ["Our DFT code, r²SCAN single point (5 atoms, 128 k-points): 3 s on 4 vCPUs (AMD EPYC).", "Our DFT code, r²SCAN DFPT permittivity and Born charges with their ground state (5 atoms, 128 k-points, 128-point k-mesh for the density and further k-points of its own for the field's response): 4 s on 4 vCPUs (AMD EPYC).", "Together these used 28 vCPU-seconds."]}}